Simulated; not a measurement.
{"title": "The residual resistivity of Cr3Si (A15) with vacancies on sites of Cr, 6.2 for each 100 of all its sites, which is 8% of its Cr sites", "composition, at.%": {"Cr": 73.3, "Si": 26.7}, "the perfect crystal": "Cr3Si (A15), Pm-3n (223)", "series": ["The residual resistivity of Cr3Si (A15) with vacancies on sites of Cr", "The residual resistivity of Cr3Si (A15) with defects, about 6 for each 100 of all the crystal's sites", "The residual resistivity of silicides with vacancies on sites of the other element, about 6 for each 100 of all the crystal's sites"], "method": "The Kubo–Greenwood formula, summed by our own script on the levels and velocities of plane-wave PAW DFT in VASP 6.6.1, in PBEsol, r²SCAN and LDA, all on structures that PBEsol relaxed at 400 eV on 2×2×2 k-points. Each method has one self-consistent run on each cell, on 8 other inequivalent k-points, at 400 eV, with a Gaussian smearing of 0.1 eV and the PBE PAW datasets Si and Cr_pv. The moments are collinear and began parallel, but were free to turn over, and no other magnetic order was tried. Each spin's resistivity is fitted alone, and the two are combined in parallel, as if no spin flipped. PBEsol comes first, since r²SCAN tends to overestimate metals' moments. Since weak moments are easily lost, each run's charge first settled without spin, and moments of 1.5 μB on each Cr then had 20 steps of plain mixing, before Pulay's. The atoms' relaxation lacked that care, and may have had smaller moments or none. The perfect crystal was run without spin, though r²SCAN gives it moments in some of our other runs. A periodic cell conducts perfectly by itself, so each one's conductivity, as a mean over directions, was summed with an added scattering rate η of 0.1 to 0.5 eV (a Lorentzian's half width), and fitted to 1/(ρ + aη) + cη. The result is the cells' mean ρ, and the extrapolation is our own. The atoms are at rest, so it leaves out phonons, as well as grain boundaries, surfaces, spin–orbit coupling and localisation beyond the cell.", "structures found by": "Three supercells of different shapes each had 144 Cr and 48 Si sites. In each, 12 random Cr atoms were taken out. Each cell was shaken and relaxed on the learned potential PET-MAD, and PBEsol then relaxed its atoms and its cell. The disorder is frozen in, and wasn't annealed. We didn't calculate whether the crystal would hold so much, or would hold it in this form, so a real film may instead have other defects, clusters or a second phase.", "our tests": "We compared about 680 of our results with about 3 defects for each 100 sites, in PBEsol, with the dilute limit by another method and program, which they needn't match exactly. In hosts with ample carriers, about 530 defects with no spin gave a median of 0.99 times that limit, with four fifths between 0.78 and 1.22 times, and all between 0.3 and 2.5. Another 70 weak scatterers, whose limit is under 5 µΩ·cm, gave 0.8 to 2.3 times, and 34 that were run with spin 0.2 to 1.9. In semimetals and other hosts with few carriers, 46 gave 0.1 to 3.3 times. That leaves out the cases that we call unresolved and ten whose guests lay in another place, and no larger amount was compared. The functionals share these errors, so their spread is no bound on them.", "lab check": "This method narrowly passed its lab check on crystals. r²SCAN (or PBEsol, for three with moments) was off by a factor of 1.32 on average, where our limit for passing is 1.35, against the measured residual resistivities of 21 crystals with 2 to 26% of vacancies or solutes. It gave 0.6 to 1.3 times the measured value, but 3.5 times for one nitride whose perfect crystal is unstable. It put in the right order all ten pairs that differ only in amount, and whose measured values differ by over 20%. None had interstitials or exchanged atoms, and none was of NiAl, TiN, Ru, Mo, Rh or Ir.", "doubts": ["Its moments began parallel, and its electrons' spins never flip. Unaligned moments or spin–orbit coupling could raise the value. r²SCAN tends to overestimate metals' moments.", "Some of these results are doubtful; see the notes after them."], "what failed in a cell": ["In r²SCAN: Its electrons didn't converge.", "In r²SCAN: It passed its time limit."], "results": {"PBEsol": {"the residual resistivity, in µΩ·cm": 104, "the same from each cell alone, µΩ·cm": [104], "the same from η of 0.2 to 0.6 eV, µΩ·cm": 107, "the same for each spin alone, along the starting moments and against them, as a mean over the cells with spin, µΩ·cm": [210, 210], "the same for the perfect crystal, which should give zero, µΩ·cm": 4.7, "states at the Fermi level, per eV and atom": 0.77, "the perfect crystal's states there": 0.67, "mean and largest size of an atom's moment, μB": [0.01, 0.27], "each cell's net moment and the sum of its atoms' moments' sizes, μB": [[0.6, 1.4]]}, "r²SCAN": {"the residual resistivity, in µΩ·cm": 116, "the same from each cell alone, µΩ·cm": [116], "the same from η of 0.2 to 0.6 eV, µΩ·cm": 120, "the same for each spin alone, along the starting moments and against them, as a mean over the cells with spin, µΩ·cm": [240, 230], "the same for the perfect crystal, which should give zero, µΩ·cm": 3.8, "states at the Fermi level, per eV and atom": 0.61, "mean and largest size of an atom's moment, μB": [0.47, 1.86], "each cell's net moment and the sum of its atoms' moments' sizes, μB": [[12.8, 84.8]]}, "LDA": {"the residual resistivity, in µΩ·cm": 104, "the same from each cell alone, µΩ·cm": [104], "the same from η of 0.2 to 0.6 eV, µΩ·cm": 106, "the same for each spin alone, along the starting moments and against them, as a mean over the cells with spin, µΩ·cm": [210, 210], "the same for the perfect crystal, which should give zero, µΩ·cm": 4.8, "states at the Fermi level, per eV and atom": 0.78, "the perfect crystal's states there": 0.67, "mean and largest size of an atom's moment, μB": [0.0, 0.03], "each cell's net moment and the sum of its atoms' moments' sizes, μB": [[0.1, 0.1]]}}, "the methods' range, as % of their mean": 11, "the resistivity over the number of defects for each 100 of all the sites, µΩ·cm": {"PBEsol": 17, "r²SCAN": 19, "LDA": 17}, "the relaxed cells, in PBEsol": {"density, g/cm³": 6.53, "the perfect crystal's density, g/cm³": 6.9, "swelling over the perfect crystal with as many sites, % by volume (unsure by 0.5 points or more)": -1.8, "the largest principal strain of any cell against the perfect crystal, at equal volumes, % (unsure by up to 2 points)": 0.7, "rms move of the atoms from their sites, Å": 0.06, "shortest and typical distance from an atom of the first element to the nearest of the second, Å": {"Si–Si": [3.66, 3.74], "Si–Cr": [2.39, 2.42], "Cr–Cr": [2.16, 2.22]}}, "the first cell": {"vectors, Å": [[-0.006, -8.807, -8.914], [0.003, -8.8, 8.907], [-13.312, -0.002, -0.007]], "atoms, Å": [["Si", -6.59, -11.09, 2.22], ["Si", -8.92, -13.24, 0.0], ["Si", -6.67, -6.55, -2.27], ["Si", -8.89, -8.79, -4.43], ["Si", -6.61, -6.61, 2.17], ["Si", -8.93, -8.83, -0.05], ["Si", -6.63, -6.6, 6.65], ["Si", -8.9, -8.78, 4.45], ["Si", -6.66, -2.23, -2.24], ["Si", -8.9, -4.43, -4.44], ["Si", -6.67, -10.99, -6.68], ["Si", -8.94, -4.39, -0.05], ["Si", -6.67, -10.97, -2.25], ["Si", -8.89, -13.2, -4.46], ["Si", -6.6, -15.34, 2.23], ["Si", -8.91, -17.58, -0.02], ["Si", -2.23, -11.0, 2.24], ["Si", -4.48, -13.17, 0.03], ["Si", -2.19, -6.58, -2.25], ["Si", -4.43, -8.8, -4.42], ["Si", -2.2, -6.58, 2.26], ["Si", -4.43, -8.73, 0.01], ["Si", -2.23, -6.54, 6.61], ["Si", -4.42, -8.83, 4.44], ["Si", -2.2, -2.23, -2.23], ["Si", -4.42, -4.48, -4.41], ["Si", -2.22, -2.21, 2.24], ["Si", -4.44, -4.48, 0.05], ["Si", -2.21, -10.95, -2.24], ["Si", -4.38, -4.46, 4.45], ["Si", -2.23, -15.34, 2.26], ["Si", -4.43, -8.8, 8.9], ["Si", -11.09, -11.04, 2.23], ["Si", -13.31, -13.2, 0.01], ["Si", -11.09, -6.69, -2.25], ["Si", -0.01, -8.82, -4.44], ["Si", -11.09, -6.67, 2.3], ["Si", 0.0, -8.78, -0.04], ["Si", -11.1, -15.42, -2.16], ["Si", -13.29, -8.77, 4.45], ["Si", -11.04, -2.24, -2.24], ["Si", -0.04, -4.44, -4.46], ["Si", -11.09, -2.21, 2.22], ["Si", -13.3, -4.41, -0.02], ["Si", -11.1, -10.91, -2.24], ["Si", -0.04, -4.46, 4.47], ["Si", -11.08, -15.38, 2.03], ["Si", -13.28, -17.58, -0.02], ["Cr", -8.85, -11.02, 1.11], ["Cr", -8.86, -11.01, 3.33], ["Cr", -6.66, -9.9, 0.01], ["Cr", -6.69, -12.11, -0.04], ["Cr", -7.73, -13.19, 2.22], ["Cr", -8.88, -6.6, -3.33], ["Cr", -8.88, -6.63, -1.14], ["Cr", -6.66, -7.59, -4.47], ["Cr", -5.62, -8.78, -2.21], ["Cr", -7.84, -8.78, -2.23], ["Cr", -8.88, -6.62, 1.1], ["Cr", -8.84, -6.59, 3.33], ["Cr", -6.71, -5.5, -0.02], ["Cr", -6.69, -7.69, -0.03], ["Cr", -5.54, -8.83, 2.24], ["Cr", -7.77, -8.83, 2.21], ["Cr", -8.87, -6.58, 5.56], ["Cr", -8.81, -15.4, -1.12], ["Cr", -6.65, -5.5, 4.42], ["Cr", -6.66, -7.72, 4.43], ["Cr", -5.54, -8.82, 6.66], ["Cr", -7.74, -8.8, 6.66], ["Cr", -8.85, -11.0, 5.56], ["Cr", -8.85, -2.18, -1.13], ["Cr", -6.66, -9.99, 4.44], ["Cr", -6.68, -12.2, 4.44], ["Cr", -5.6, -4.39, -2.17], ["Cr", -7.89, -4.4, -2.23], ["Cr", -8.87, -2.19, 1.11], ["Cr", -8.88, -11.0, -5.58], ["Cr", -6.65, -1.09, 0.0], ["Cr", -6.66, -3.3, 0.02], ["Cr", -5.56, -4.38, 2.26], ["Cr", -7.78, -4.41, 2.21], ["Cr", -8.88, -10.99, -3.35], ["Cr", -8.89, -11.02, -1.13], ["Cr", -6.67, -9.83, -4.47], ["Cr", -6.64, -12.1, -4.46], ["Cr", -5.55, -13.19, -2.26], ["Cr", -7.77, -13.2, -2.24], ["Cr", -8.78, -15.41, 1.09], ["Cr", -8.89, -6.62, -5.59], ["Cr", -6.65, -14.29, -0.03], ["Cr", -6.64, -16.51, -0.01], ["Cr", -5.54, -8.79, -6.69], ["Cr", -7.77, -8.77, -6.69], ["Cr", -4.42, -10.97, 1.11], ["Cr", -4.41, -11.05, 3.34], ["Cr", -2.22, -9.78, 0.02], ["Cr", -2.24, -12.01, -0.01], ["Cr", -1.19, -13.17, 2.21], ["Cr", -3.47, -13.19, 2.23], ["Cr", -4.44, -6.63, -3.28], ["Cr", -4.45, -6.57, -1.08], ["Cr", -2.22, -7.6, -4.47], ["Cr", -1.02, -8.78, -2.26], ["Cr", -3.26, -8.78, -2.21], ["Cr", -4.43, -6.63, 3.22], ["Cr", -2.2, -5.62, -0.03], ["Cr", -1.11, -8.79, 2.23], ["Cr", -3.33, -8.81, 2.25], ["Cr", -4.44, -6.64, 5.5], ["Cr", -4.44, -15.39, -1.14], ["Cr", -2.22, -7.62, 4.45], ["Cr", -1.11, -8.79, 6.69], ["Cr", -3.32, -8.8, 6.67], ["Cr", -4.42, -11.04, 5.58], ["Cr", -4.43, -2.23, -1.11], ["Cr", -2.2, -9.91, 4.47], ["Cr", -2.23, -12.21, 4.47], ["Cr", -1.03, -4.41, -2.22], ["Cr", -3.33, -4.41, -2.2], ["Cr", -4.43, -2.21, 1.12], ["Cr", -4.44, -11.01, -5.57], ["Cr", -2.21, -1.1, 0.0], ["Cr", -2.21, -3.39, 0.0], ["Cr", -1.09, -4.41, 2.22], ["Cr", -3.33, -4.41, 2.24], ["Cr", -4.44, -11.0, -3.34], ["Cr", -4.45, -10.96, -1.13], ["Cr", -2.22, -9.9, -4.48], ["Cr", -2.22, -12.19, -4.45], ["Cr", -1.12, -13.16, -2.2], ["Cr", -3.34, -13.16, -2.21], ["Cr", -4.42, -15.41, 1.11], ["Cr", -4.4, -6.63, -5.55], ["Cr", -2.27, -14.28, -0.02], ["Cr", -2.24, -16.5, -0.01], ["Cr", -1.11, -8.79, -6.69], ["Cr", -3.33, -8.8, -6.69], ["Cr", -0.02, -10.99, 1.12], ["Cr", -0.01, -11.0, 3.34], ["Cr", -11.11, -9.99, 0.05], ["Cr", -11.1, -12.2, -0.02], ["Cr", -9.94, -13.21, 2.22], ["Cr", -12.22, -13.2, 2.22], ["Cr", -13.28, -6.63, -3.38], ["Cr", -13.27, -6.6, -1.12], ["Cr", -11.12, -5.52, -4.5], ["Cr", -11.1, -7.72, -4.58], ["Cr", -13.3, -6.6, 1.1], ["Cr", 0.0, -6.61, 3.36], ["Cr", -11.12, -5.54, 0.02], ["Cr", -11.1, -7.71, 0.06], ["Cr", -9.97, -8.85, 2.21], ["Cr", -12.21, -8.84, 2.21], ["Cr", -13.29, -6.61, 5.58], ["Cr", -0.08, -15.39, -1.08], ["Cr", -11.08, -5.61, 4.48], ["Cr", -10.0, -8.8, 6.68], ["Cr", -12.17, -8.82, 6.68], ["Cr", -13.29, -11.0, 5.56], ["Cr", -13.3, -2.2, -1.12], ["Cr", -11.1, -9.81, 4.44], ["Cr", -11.11, -12.07, 4.43], ["Cr", -12.07, -4.42, -2.24], ["Cr", -0.01, -2.19, 1.12], ["Cr", -0.01, -11.03, -5.58], ["Cr", -11.09, -1.02, -0.01], ["Cr", -11.11, -3.24, 0.01], ["Cr", -9.99, -4.42, 2.21], ["Cr", -12.2, -4.43, 2.23], ["Cr", -13.31, -11.02, -3.35], ["Cr", -13.31, -10.99, -1.13], ["Cr", -11.1, -9.88, -4.54], ["Cr", -11.12, -12.19, -4.45], ["Cr", -10.0, -13.21, -2.23], ["Cr", -12.2, -13.2, -2.22], ["Cr", -0.09, -15.39, 1.08], ["Cr", -13.29, -6.63, -5.59], ["Cr", -9.99, -8.8, -6.72], ["Cr", -12.21, -8.8, -6.72]]}, "notes_on_the_results": {"doubts": ["It rests on only 1 of the three cells."]}, "run_times": ["relaxations with the learned potential PET-MAD, and not DFT, 4 runs (180 to 192 atoms): 15 to 51 s each on 4 vCPUs (AMD EPYC, Intel Xeon).", "PBEsol test for moments, in VASP, 4 runs (180 to 192 atoms): 2,578 to 3,208 s each on 32 vCPUs (AMD EPYC, Intel Xeon).", "PBEsol relaxation, in VASP, 5 runs (180 to 192 atoms): 1,530 to 12,907 s each on 32 vCPUs (AMD EPYC, Intel Xeon).", "r²SCAN single point with optical matrix elements, in VASP, 5 runs (180 to 192 atoms): 3,577 to 35,748 s each on 32 vCPUs (AMD EPYC, Intel Xeon).", "PBEsol single point with optical matrix elements, in VASP, 6 runs (180 to 192 atoms): 2,511 to 11,197 s each on 32 vCPUs (AMD EPYC).", "LDA single point with optical matrix elements, in VASP, 6 runs (180 to 192 atoms): 2,154 to 9,314 s each on 32 vCPUs (AMD EPYC, Intel Xeon).", "single point with optical matrix elements, in VASP, with no result as it passed its time limit: 36,004 s on 32 vCPUs (AMD EPYC)."]}